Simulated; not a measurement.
{"subject": "Segregation of W in place of Si to the coincidence interface of tetragonal WSi2(110) with Ta-terminated WC-type TaN(0001)", "series": ["Guests in place of Si at the coincidence interface of tetragonal WSi2(110) with Ta-terminated WC-type TaN(0001), in which the guest changes", "W in place of Si at the interfaces of WSi2 (C11b), in which the other material or the faces that meet changes"], "method": "Plane-wave PAW r²SCAN, at a cutoff of 510 eV, with no spin–orbit coupling, zero-point energy or entropy. The periodic cell has 135 sites and one guest for every 0.71 nm² of the interface, 9.0 Å from its images. Its size is fixed, and its second interface, whose atoms are held, is 13.7 Å away across the WSi2. The learned potential PET-MAD proposed forms at the interface from 80 starts. r²SCAN relaxed 7 of those forms, mostly the likeliest to be lowest. The perfect crystal, in a cell of 81 sites, was searched likewise. A guest beside a vacancy wasn't tried, and a large one may lie lower there. Nor was it tried on the sites of the TaN or inside that, where it may lie lower. Relaxations ran to 0.015 eV/Å, looser than the program's default, on 6 k-points with a Gaussian smearing of 0.25 eV. Each energy is a single point on 34 k-points, at a smearing of 0.15 eV, with a search for lower electronic states, extrapolated to no smearing. In those the program solves a few k-points and interpolates to the rest, which isn't its default, and the search's trials take a coarser mesh. The other cells' meshes are about as dense. The other methods are such single points on r²SCAN's lowest structures, scaled to their own volume of WSi2: PBEsol (480 eV, lengths × 0.9988) and RPBE (480 eV, lengths × 1.011). Neighbours are an element's atoms up to 1.25 times as far as its nearest. A segregation energy is a form's energy less that of the guest's lowest form in the perfect crystal, so a negative one means that the interface binds it. The perfect crystal's lowest form was also relaxed in r²SCAN in a cell of 432 sites. That changes its lowest energy by -0.16 eV in r²SCAN, -0.10 eV in PBEsol and -0.10 eV in RPBE, and the segregation energies count from there. Whether the guest would dissolve or precipitate isn't tested.", "known_errors": "In our tests on 6 cases at interfaces, twice the area moved the lowest segregation energy by 0.04 eV on average (8% of the mean size, and at most 0.11 eV), and the change in the work of separation by 0.07 eV on average (8% of the mean size, and at most 0.18 eV). Harder searches on other potentials found a form over 0.05 eV lower, in the bulk or at the interface, in none of 20 random cases, and on the faces in 4 of 20. None of those tests had a compound wire or SiO2. In MoSi2 and WSi2 a defect's energy can converge slowly with the cell's size. So a weak binding's sign may differ at a lower coverage. ", "lab_check": "Too few measurements could be compared to pass or fail our segregation energies at interfaces. Against the only one, a loosely measured enthalpy at Al's interface with Al₂O₃, r²SCAN bound the guest too weakly, by 57% of the measured size.", "clean_interface": {"method": "r²SCAN", "surface_cells_of_wire_and_partner": [4, 9], "angle_between_their_shortest_lattice_vectors_deg": 0.2, "wire_strain_percent": 0, "partner_principal_strains_percent": [3.1, 2.3], "wire_thickness_A": 13.7, "partner_thickness_A": 11.0, "wire_atoms_in_a_full_layer": 12, "wire_atoms_added_at_the_interface": 0, "wires_outer_layers": [{"atoms": 12, "spacing_from_the_partners_first_layer_A": 2.37}], "pairs_across_the_interface": {"Si-N": {"shortest_A": 3.71}, "Si-Ta": {"shortest_A": 2.53, "within_3.37_A": {"pairs_per_nm2": 26.8, "mean_A": 2.85}}, "W-N": {"shortest_A": 3.86}, "W-Ta": {"shortest_A": 2.58, "within_3.98_A": {"pairs_per_nm2": 24.0, "mean_A": 3.27}}}, "work_of_separation_J_m2": 4.76, "work_of_parting_one_layer_within_the_wire_J_m2": 4.04, "found_by": "learned potentials' searches over translations and the number of the wire's formula units, with the lowest forms relaxed in r²SCAN. The orientation and termination were chosen, and the interface was kept sharp."}, "in_the_perfect_crystal": [{"form": "in place of Si", "r²SCAN": {"site_without_the_guest": {"neighbours": "9 Si at a mean 2.88 Å and 5 W at a mean 2.61 Å", "Voronoi_volume_A3": 13.4}, "guest_to_neighbours_A": {"Si": [2.6, 2.65, 2.67, 2.68, 2.7, 3.17, 3.17, 3.24, 3.24], "W": [2.61, 2.62, 2.64, 2.64, 2.67]}, "guest_Voronoi_volume_A3": 13.9, "largest_move_of_the_host_A": 0.05, "guest_Bader_charge_e": 0.38}}], "at_the_interface": [{"form": "in place of Si, 1.0 Å from the plane", "such_places_per_nm2": 1.41, "r²SCAN": {"site_without_the_guest": {"neighbours": "4 Si at a mean 2.63 Å, 4 W at a mean 2.70 Å and 3 Ta at a mean 2.85 Å", "Voronoi_volume_A3": 14.4}, "guest_to_neighbours_A": {"Si": [2.56, 2.56, 2.69, 2.88], "Ta": [2.66, 2.69, 3.03], "W": [2.66, 2.71, 2.72, 2.95]}, "guest_Voronoi_volume_A3": 14.9, "largest_move_of_the_host_A": 0.07, "guest_Bader_charge_e": -0.06, "segregation_energy_eV": -2.99}}, {"form": "in place of Si, 1.1 Å from the plane (the roomiest site)", "such_places_per_nm2": 1.41, "r²SCAN": {"site_without_the_guest": {"neighbours": "4 Si at a mean 2.64 Å, 4 W at a mean 2.67 Å and 2 Ta at a mean 2.77 Å", "Voronoi_volume_A3": 14.6}, "guest_to_neighbours_A": {"Si": [2.56, 2.65, 2.68, 2.81], "Ta": [2.6, 2.77, 3.16], "W": [2.66, 2.67, 2.69, 2.98]}, "guest_Voronoi_volume_A3": 14.9, "largest_move_of_the_host_A": 0.1, "guest_Bader_charge_e": -0.04, "segregation_energy_eV": -2.87}}, {"form": "in place of Si, 1.1 Å from the plane", "such_places_per_nm2": 1.41, "r²SCAN": {"site_without_the_guest": {"neighbours": "4 Si at a mean 2.63 Å, 4 W at a mean 2.64 Å and 2 Ta at a mean 2.75 Å", "Voronoi_volume_A3": 14.3}, "guest_to_neighbours_A": {"Si": [2.52, 2.61, 2.68, 2.87], "Ta": [2.58, 2.79, 3.17], "W": [2.68, 2.68, 2.69, 2.9]}, "guest_Voronoi_volume_A3": 14.8, "largest_move_of_the_host_A": 0.15, "guest_Bader_charge_e": -0.09, "segregation_energy_eV": -2.86}}, {"form": "in place of Si, 1.1 Å from the plane", "such_places_per_nm2": 1.41, "r²SCAN": {"site_without_the_guest": {"neighbours": "4 W at a mean 2.62 Å, 4 Si at a mean 2.64 Å and 2 Ta at a mean 2.77 Å", "Voronoi_volume_A3": 14.3}, "guest_off_that_site_A": 0.42, "guest_to_neighbours_A": {"Si": [2.54, 2.59, 2.74, 2.84], "Ta": [2.62, 2.77, 3.16], "W": [2.64, 2.66, 2.77, 2.93]}, "guest_Voronoi_volume_A3": 15.0, "largest_move_of_the_host_A": 0.34, "guest_Bader_charge_e": -0.04, "segregation_energy_eV": -2.76}}, {"form": "in place of Si, 1.1 Å from the plane", "such_places_per_nm2": 1.41, "r²SCAN": {"site_without_the_guest": {"neighbours": "4 W at a mean 2.61 Å, 4 Si at a mean 2.69 Å and 3 Ta at a mean 2.91 Å", "Voronoi_volume_A3": 14.4}, "guest_off_that_site_A": 0.4, "guest_to_neighbours_A": {"Si": [2.56, 2.64, 2.75, 2.78], "W": [2.57, 2.68, 2.72, 3.03], "Ta": [2.61, 2.76, 3.21]}, "guest_Voronoi_volume_A3": 15.0, "largest_move_of_the_host_A": 0.29, "guest_Bader_charge_e": 0.0, "segregation_energy_eV": -2.63}}, {"form": "in place of Si, 1.1 Å from the plane", "such_places_per_nm2": 1.41, "r²SCAN": {"site_without_the_guest": {"neighbours": "4 Si at a mean 2.67 Å, 4 W at a mean 2.60 Å and 3 Ta at a mean 2.86 Å", "Voronoi_volume_A3": 14.0}, "guest_off_that_site_A": 0.46, "guest_to_neighbours_A": {"Si": [2.53, 2.63, 2.69, 2.87], "Ta": [2.6, 2.76], "W": [2.66, 2.68, 2.69, 2.89]}, "guest_Voronoi_volume_A3": 14.9, "largest_move_of_the_host_A": 0.5, "guest_Bader_charge_e": -0.09, "segregation_energy_eV": -2.42}}, {"form": "in place of Si, 3.5 Å from the plane (the tightest site)", "such_places_per_nm2": 1.41, "r²SCAN": {"site_without_the_guest": {"neighbours": "5 Si at a mean 2.58 Å and 5 W at a mean 2.60 Å", "Voronoi_volume_A3": 13.1}, "guest_to_neighbours_A": {"Si": [2.54, 2.6, 2.61, 2.65, 2.74, 3.06], "W": [2.56, 2.61, 2.63, 2.64, 2.74]}, "guest_Voronoi_volume_A3": 13.7, "largest_move_of_the_host_A": 0.11, "guest_Bader_charge_e": 0.32, "segregation_energy_eV": -0.27}}], "lowest_form": {"segregation_energy_eV": {"r²SCAN": -2.99, "PBEsol": -2.94, "RPBE": -2.79}, "agreement": "The methods agree on the sign. In r²SCAN, PBEsol and RPBE the interface binds the guest. They span 0.20 eV, or 7% of the largest."}, "cohesion": {"method": "The cell is parted between its two materials by 13 Å of vacuum, with a dipole correction, and relaxed. The change in the work of separation is the guest's energy on the faces less that in its lowest form at the interface (Rice and Wang's measure), so a positive one strengthens it and a negative one embrittles it. This is ideal brittle parting, with no plasticity, and it matters only as far as the guest gathers there. r²SCAN relaxed 3 of the potential's forms on the faces. The two materials stay joined at the cell's second interface.", "lab_check": "This sort missed its lab check, of the sign of a guest's effect on adhesion. With the guest in the lowest form that counted on either face, r²SCAN (in some cases r²SCAN+rVV10) had the right sign in 12 of 13 cases where it lowers a measured adhesion, and in 6 of 11 where it raises one (3 of 11 before we found values on oxides' faces unsound, and stopped counting them). With the guest kept on the wire's face those were 9 of 13 and 9 of 11. Most of the measurements are loose, and a bare face can be far more reactive than a real one.", "doubts": ["Some of these results are doubtful; see the notes after them."], "with_the_guest_on_the_face_of_the_wire": {"form": "in place of Si, in the outermost plane of the face of WSi2", "r²SCAN": {"site_without_the_guest": {"neighbours": "4 Si at a mean 2.62 Å and 4 W at a mean 2.62 Å"}, "guest_to_neighbours_A": {"Si": [2.57, 2.65, 2.65, 2.72], "W": [2.62, 2.62, 2.63, 2.7]}, "largest_move_of_the_host_A": 0.16, "guest_Bader_charge_e": 0.34, "change_in_work_function_eV": 0.27, "segregation_energy_eV": -3.35}, "change_in_work_of_separation_eV_per_guest": {"r²SCAN": -0.35, "PBEsol": -0.24, "RPBE": -0.31}, "at_this_coverage": {"r²SCAN": {"J_m2": -0.08, "percent_of_the_clean_work": -1.7}}, "agreement": "The methods agree on the sign. In r²SCAN, PBEsol and RPBE it lowers the work of separation of the interface. They span 0.11 eV, or 31% of the largest."}, "with_the_guest_on_the_face_of_the_other_material": {"form": "1.9 Å beyond the outermost plane of the face of TaN, with one Si site left empty on the other face", "r²SCAN": {"site_without_the_guest": {"neighbours": "4 Si at a mean 2.62 Å and 4 W at a mean 2.62 Å"}, "guest_to_neighbours_A": {"Ta": [2.56, 2.56, 2.57]}, "largest_move_of_the_host_A": 0.07, "guest_Bader_charge_e": -0.7, "change_in_work_function_eV": -0.76, "segregation_energy_eV": -1.2}, "change_in_work_of_separation_eV_per_guest": {"r²SCAN": 1.8, "PBEsol": 2.32, "RPBE": 1.63}, "at_this_coverage": {"r²SCAN": {"J_m2": 0.41, "percent_of_the_clean_work": 8.5}}, "agreement": "The methods agree on the sign. In r²SCAN, PBEsol and RPBE it raises the work of this parting, which isn't the easiest. They span 0.69 eV, or 30% of the largest."}, "notes_on_the_results": {"doubts": ["In r²SCAN, on the faces, the cell without the guest is magnetic, which may be an artefact.", "The clean WSi2 parts more easily within itself, so this isn't where the joint would break, and its own atoms may also gain by staying on the other face."]}}, "structure": {"about": "The lowest form at the interface, relaxed in r²SCAN, in Å, from the guest outwards. The interface is normal to z.", "cell": [[9.029, 0.0, 0.0], [4.46, 7.851, 0.0], [-0.123, 0.212, 24.719]], "atoms": "W 0.00 0.00 0.00; Si 2.28 1.15 -0.21; Si -2.26 1.19 -0.23; Ta 1.57 -0.32 2.12; W -2.23 -1.40 -0.39; Si 0.05 -2.62 -0.60; Ta -1.59 -0.30 2.15; W 0.01 2.69 -0.39; W 2.28 -1.41 -0.42; Si -1.10 -0.70 -2.57; W 1.14 0.60 -2.66; Ta -0.03 2.14 2.15; Si -1.12 1.90 -2.59; Ta -0.02 -2.91 1.93; Si 1.17 -2.00 -2.69; N -0.03 0.49 3.57; Ta 2.95 2.33 2.06; Si 1.13 3.22 -2.61; N 1.50 -2.09 3.47; N -1.51 -2.09 3.47; W -3.37 0.61 -2.66; Ta -3.05 2.34 2.06; Si 3.39 -0.73 -2.69; W -1.09 -3.35 -2.65; Si 2.34 3.85 -0.27; Si -4.54 -0.08 -0.60; N 3.01 0.57 3.52; Si 3.38 1.90 -2.62; N -3.06 0.56 3.52; Si -3.35 -2.02 -2.64; Ta -3.09 -2.97 2.00; Si 0.02 -0.04 -4.88; Ta -4.49 -0.30 1.94; N 1.45 3.15 3.52; N -1.54 3.15 3.51; Ta 1.49 -0.34 4.93; W 4.51 2.50 -0.37; Ta -1.53 -0.34 4.95; Si -4.52 -2.60 -0.26; Ta -0.04 2.27 4.94; Si 2.25 1.26 -4.89; W 0.00 2.57 -4.91; Si -2.25 1.26 -4.91; W -2.23 -1.36 -4.90; Si 0.02 -2.67 -4.91; W 2.28 -1.36 -4.93; Ta 0.00 -2.96 4.87; N -4.51 -2.08 3.47; Ta 2.97 2.29 4.92; Ta -3.05 2.29 4.91; N -0.03 0.53 6.37; Ta -3.01 -2.96 4.90; N 4.47 3.15 3.46; Si -2.25 3.88 -4.90; Si -4.48 -0.04 -4.91; Si 2.25 3.88 -4.92; Ta -4.53 -0.33 4.90; N 1.49 -2.09 6.32; N -1.52 -2.09 6.34; Ta -5.93 -2.99 2.01; Si 5.64 3.20 -2.62; W -5.61 -3.33 -2.64; N 2.99 0.54 6.35; N -3.04 0.53 6.35; W 4.51 2.57 -4.91; Si -4.49 -2.68 -4.90; N 1.47 3.15 6.36; N -1.55 3.15 6.34; W 1.14 0.61 -7.16; Si -1.12 -0.70 -7.16; Si -1.11 1.93 -7.18; Si 1.17 -2.01 -7.18; Si 6.71 3.87 -0.29; Ta 1.48 -0.34 7.76; Si 1.11 3.22 -7.17; W -3.37 0.61 -7.17; Ta -1.53 -0.35 7.81; W -1.08 -3.31 -7.18; Si 3.40 -0.71 -7.19; N -4.52 -2.08 6.33; Ta -0.04 2.27 7.79; Si -3.35 -2.00 -7.15; Si 3.40 1.93 -7.16; Ta -0.01 -2.96 7.74; Ta -6.02 -2.96 4.89; N 4.47 3.15 6.34; Ta 2.98 2.27 7.79; Ta -3.05 2.27 7.77; Ta -3.02 -2.96 7.78; Ta -4.53 -0.35 7.77; N -0.02 0.53 9.22; Si 0.04 -0.03 -9.39; N 1.44 -2.07 9.11; N -1.52 -2.11 9.21; Si 5.64 3.23 -7.16; N 3.01 0.52 9.19; W -5.60 -3.31 -7.18; N -3.05 0.52 9.22; Si 2.25 1.26 -9.39; W 0.01 2.57 -9.43; W -2.24 -1.35 -9.42; Si -2.26 1.28 -9.45; W 2.30 -1.35 -9.45; N -1.55 3.15 9.17; Si 0.05 -2.65 -9.46; N 1.47 3.15 9.20; Ta -6.03 -2.96 7.74; N -4.53 -2.11 9.17; Si 4.53 -0.04 -9.45; Si -2.21 -3.96 -9.45; Si 2.32 -3.96 -9.49; N 4.48 3.12 9.17; Ta 1.51 -0.33 10.59; W 4.53 2.60 -9.43; Si -4.47 -2.66 -9.46; Ta -1.52 -0.39 10.73; Ta -0.01 2.34 10.65; Ta -0.02 -3.00 10.56; Ta -3.00 2.23 10.63; Ta 3.02 2.27 10.72; Ta -3.06 -3.05 10.67; Si -1.06 -0.70 -11.49; Ta -4.52 -0.41 10.64; W 1.11 0.61 -11.66; Si -1.15 1.88 -11.76; Si 3.36 1.91 -11.48; Si 1.22 -2.02 -11.93; W -3.41 0.65 -11.68; W -1.10 -3.27 -11.69; Si 1.18 3.16 -11.78; Si 3.32 -0.66 -11.80; Si -3.31 -1.91 -11.78; Ta -6.14 -2.90 10.53; W -5.48 -3.36 -11.68; Si 5.61 3.30 -11.83"}, "run_times": ["relaxations with the learned potential PET-MAD, which propose the guest's sites, 3 runs (81 to 135 atoms): 54 to 461 s each on 16 vCPUs (AMD EPYC, Intel Xeon).", "r²SCAN relaxation, 13 runs (81 to 135 atoms): 79 to 781 s each on 8 vCPUs (AMD EPYC, Intel Xeon).", "r²SCAN single point, with a search for lower electronic states, in the DFT code, 4 runs (81 atoms): 194 to 464 s each on 8 vCPUs (AMD EPYC, Intel Xeon).", "PBEsol stresses of the perfect crystal, for its lattice, in the DFT code (3 atoms): 22 s on 16 vCPUs (AMD EPYC).", "PBEsol single point, with a search for lower electronic states, in the DFT code, 4 runs (81 atoms): 87 to 263 s each on 8 vCPUs (AMD EPYC, Intel Xeon).", "RPBE stresses of the perfect crystal, for its lattice, in the DFT code (3 atoms): 25 s on 16 vCPUs (AMD EPYC).", "RPBE single point, with a search for lower electronic states, in the DFT code, 4 runs (81 atoms): 119 to 252 s each on 8 vCPUs (AMD EPYC).", "r²SCAN single point, with a search for lower electronic states, in the DFT code (135 atoms): 793 s on 16 vCPUs (AMD EPYC).", "r²SCAN single point, with a search for lower electronic states, in the DFT code, 9 runs (135 atoms): 42 to 161 s each on one H200.", "PBEsol single point, with a search for lower electronic states, in the DFT code, 4 runs (135 atoms): 23 to 65 s each on one H200.", "RPBE single point, with a search for lower electronic states, in the DFT code, 4 runs (135 atoms): 23 to 79 s each on one H200.", "r²SCAN relaxation, in which at least one calculation stopped for want of memory, 5 runs: 659 to 1,234 s each on 8 vCPUs (AMD EPYC, Intel Xeon).", "r²SCAN relaxation, 4 runs (135 atoms): 15 to 21 s each on one H200.", "r²SCAN relaxation, 2 runs (135 to 432 atoms): 17 to 18 s each on one H100.", "r²SCAN single point, with a search for lower electronic states, in the DFT code, in which at least one calculation stopped for want of memory: 190 s on 16 vCPUs (AMD EPYC).", "r²SCAN single point, with a search for lower electronic states, in the DFT code, 3 runs (135 to 432 atoms): 44 to 182 s each on one H100.", "PBEsol single point, with a search for lower electronic states, in the DFT code, 3 runs (135 to 432 atoms): 22 to 37 s each on one H100.", "RPBE single point, with a search for lower electronic states, in the DFT code, 3 runs (135 to 432 atoms): 22 to 41 s each on one H100."]}